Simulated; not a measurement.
{"formula": "Y2SiO5", "space_group": "C2/c", "property": "point defect", "of": {"defect": "As on Si's site"}, "method": {"name": "HSE06 supercell at one k-point, with the atoms relaxed from where r²SCAN left them after a search in PBEsol, and corrected for its size, with r²SCAN's changes of energy in a larger supercell of 192 atoms", "program": "VASP 6.6.1, with our DFT code for the band gap and the permittivities, and pydefect 0.10.1 for the correction", "known_error": "Twenty donors' levels were 0.13 eV from measured ones on average, but the eight deeper than 0.1 eV were 0.3 off and the worst 1.2; those tests had no larger supercell and no relaxation in the hybrid."}, "notes": ["Charges from +1 to −3 were calculated, in a supercell of 96 atoms whose images lie 10.4 Å apart. There, at one mean-value k-point, away from Γ, VASP relaxed 28 defect structures with PBEsol, and then, with r²SCAN, the best at each charge that the defect held. A relaxation stops, often at its first step in the second functional, once it is predicted to gain under 4 meV more in the first or 8 meV in the second, and that gain is counted. One that runs out of steps may have up to 50 meV left. The size correction (after Kumagai and Oba) uses a static permittivity of 10.0 to 12.0 by axis.", "Only the nearest neighbours are listed, so longer bonds may be left out.", "The remaining notes are on the crystal's structure and ground state.", "The gap in r²SCAN is typically 20 to 30% too narrow, by our tests."], "caution": "Some of these results are doubtful; see the notes after them.", "structure": {"cell": {"a": 14.431, "b": 6.739, "c": 10.426, "beta": 122.2}, "sites": [["Y", "8f", 0.0367, 0.2446, 0.4653], ["Y", "8f", 0.1416, 0.1234, 0.8352], ["Si", "8f", 0.1814, 0.4094, 0.3075], ["O", "8f", 0.0178, 0.0954, 0.8974], ["O", "8f", 0.0898, 0.4978, 0.1415], ["O", "8f", 0.1191, 0.2133, 0.3206], ["O", "8f", 0.2036, 0.1466, 0.6751], ["O", "8f", 0.2005, 0.4319, 0.9371]], "relaxed_in": "r²SCAN", "starting_structure": "a measured one from the Crystallography Open Database"}, "values": {"host_band_gap_eV": 6.5, "stable_charges": [1, -1, -3], "transition_levels": [{"charges": "+1/-1", "above_valence_band_eV": 4.18, "below_conduction_band_eV": 2.32}, {"charges": "-1/-3", "above_valence_band_eV": 5.35, "below_conduction_band_eV": 1.15}]}, "ground_state": {"method": "r²SCAN", "program": "our DFT code", "energy_above_hull_meV_per_atom": 0, "magnetic_order": "none"}, "notes_on_the_results": {"notes": ["VASP then relaxed the perfect cell and five of the defect's structures in HSE06, on the same lattice. The perfect cell's atoms moved by up to 0.06 Å, which gained 0.08 eV, and the defect's structures were given the same moves beforehand. The valence-band top is the perfect cell's highest level, moved by r²SCAN's step from its k-point to the true top. The gap of 6.50 eV is HSE06's by our DFT code on r²SCAN's structure, less the 0.01 eV by which relaxing narrowed it at the cell's k-point.", "With r²SCAN, VASP also relaxed the states that are stable or nearly so in a larger supercell, of 192 atoms whose images lie 13.5 Å apart, and corrected them likewise. That changed their energies by +0.01 eV at +1, −0.02 eV at 0, −0.02 eV at −1, −0.10 eV at −2 and −0.18 eV at −3. HSE06 wasn't run in that cell, and its energies at those charges are given the same changes.", "As the Fermi level rises through the gap, the defect's charge goes from +1 to −1, then −3. (+1/−1) lies 4.18 eV above the valence-band top and 2.32 eV below the conduction-band bottom. It takes more than one electron at once (negative U), and there the charge 0 lies 0.49 eV higher. (−1/−3) lies 5.35 eV above the valence-band top and 1.15 eV below the conduction-band bottom. It takes more than one electron at once (negative U), and there the charge −2 lies 0.45 eV higher.", "Counting from the valence-band top, the study from r²SCAN's energies, in HSE06's gap of 6.51 eV on r²SCAN's structure, has (+1/−1) at 4.05 eV; (−1/−3) at 5.26 eV.", "At a charge of +1, it has 4 O at 1.67 to 1.69 Å, where Si had 4 O at 1.62 to 1.64 Å. At a charge of −1, it has 4 O at 1.77 to 2.08 Å, where Si had 4 O at 1.62 to 1.64 Å, and lies 0.4 Å off the site, and one O atom has moved 1.1 Å off its site. At a charge of −3, it has 3 O at 1.89 to 2.16 Å, where Si had 4 O at 1.62 to 1.64 Å (of which 1 O is now 2.90 Å away), and lies 0.6 Å off the site, and 2 O atoms have moved 1.1 to 1.2 Å off their sites.", "The defect's own relaxation in HSE06 gained 0.01 eV at +1, 0.02 eV at 0, 0.04 eV at −1, 0.04 eV at −2 and 0.08 eV at −3.", "The following capture's numbers are only for information, and aren't settled, since one of its two states isn't counted as stable. At a charge of −1 the defect can capture a hole from the valence-band top, which frees 3.69 eV. The atoms then move, by 3.7 amu^½ Å in mass-weighted distance, and give 1.63 eV to phonons, so the emission peaks at 2.06 eV. Of that relaxation, 0.38 eV is the correction for the cell's size, mostly for the ions' polarisation beyond it. The motion and its forces are only those within the cell. By the forces that set off that motion, the phonons' mean energy is 56 meV, and so the Huang–Rhys factor is 29. That makes the band 0.71 eV wide at half its height in the cold, and 0.80 eV at 300 K. The two states' parabolas cross 0.65 eV up, which is the classical barrier to capture without light. Any error in HSE06's gap passes into these energies. This capture is at the level (0/−1), 3.69 eV above the valence-band top and 2.81 eV below the conduction-band bottom. That isn't among the levels above, since the state at a charge of 0 misses being stable by 0.49 eV where it comes nearest. In that state, with one unpaired electron and 83% of the atoms' spin on two O and one As, it has 4 O at 1.73 to 1.84 Å, where Si had 4 O at 1.62 to 1.64 Å, and one O atom has moved 0.8 Å off its site.", "HSE06 often makes so wide a gap too narrow, by a few tenths of an eV or, in the widest, by over 2 eV, so levels may lie further from one edge or both than is given, and one just inside the true gap may be missed."]}, "run_times": {"this_property": ["Our DFT code, r²SCAN single point (32 atoms, 30 k-points): 17 s on 4 vCPUs (Intel Xeon 6975P-C).", "Our DFT code, HSE06 single point with band energies (32 atoms, 16 k-points, bands at 4 k-points): 2.1 min on 16 vCPUs (AMD EPYC).", "Our DFT code, r²SCAN single point with band energies (32 atoms, 60 k-points, bands at 4 k-points): 10 s on 16 vCPUs (AMD EPYC).", "Our DFT code, r²SCAN DFPT Γ-point phonons, permittivity and Born charges with their ground state (32 atoms, 30 k-points, further k-points of its own for the field's response): 86 s on 16 vCPUs (AMD EPYC).", "pydefect, finite-size charge corrections, 37 runs: 2 to 4 s each on 4 vCPUs, summing to 86 s.", "Its runs, timed or not, include those on the perfect crystal, and the semilocal search for the defect's structures."]}}